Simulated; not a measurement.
{"material": "amorphous Al₃₇Si₂₆La₂₂Y₁₅ oxide", "family": "silicate glasses and oxynitrides", "design": {"base": "Al", "second": "Si", "second_percent": 26, "third": "Y", "third_percent": 15, "fourth": "La", "fourth_percent": 22, "nitrogen": 0}, "nominal_atomic_percent": {"Al": 14.07, "La": 8.37, "O": 61.98, "Si": 9.89, "Y": 5.7}, "method": "One cell of this glass, which learned potentials quenched from the melt and DFT then relaxed. One cell's values scatter about the glass's. Springs kept the hot anions from pairing. So fast a quench leaves more disorder than a real glass has, and the composition may really crystallise or unmix. VASP then calculated the cells in r²SCAN+rVV10 at one k-point, without spin. A cell counts as relaxed if no force is over 0.15 eV/Å. A learned potential proposes how the ions follow a strain or a field, and directions in which it slides are pinned. That can leave one cell's modulus a fifth too high. The moduli are Voigt's averages, an upper bound. Neighbours are counted within 1.32 times the cation's usual distance to its three nearest anions, and their means are over the cations. The mean bond length averages each kind of bond's median. The formation energy is from the elements' crystals and molecules, whose runs had their own cutoff and k-meshes, with no correction. The electrons' responses are plain r²SCAN's. The spectrum is of independent electrons on a finer mesh, with the empty bands raised by HSE06's shift. Tauc's line is fitted where α is 30,000 to 200,000 per cm, and no gap is given where it ends well below the cells' lowest transitions. The index is at 633 nm, from ε∞ in a finite field, with that spectrum's dispersion.", "check_against_measurements": {"summary": "Against measurements on dense films and bulk glasses of oxides and oxynitrides, this method's mean error, and its root-mean-square error in a change, were: density 1% low and 5% (45 cases); Young's modulus 18% low and 21% (29 cases); index 1% high and 3% (34 cases); dielectric constant κ 3% low and 37% (76 cases); Tauc gap 13% low and 23% (31 cases, and 1 with no value). Over amorphous materials of all sorts, they were 1% high and 2% for 50 bond lengths, and 1% high and 13% for 53 coordination numbers. No formation energy or thermal conductivity was compared.", "properties": {"density": {"bar": "met", "least_change_taken_as_resolved": "12%"}, "Young's modulus": {"bar": "missed, with an error in a change of 21% (23% among films), against a bar of 11% and 64% for predicting no change", "least_change_taken_as_resolved": "26%"}, "refractive index": {"bar": "missed, with an error in a change of 4.1% among films, against a bar of 3.5% and 19% for predicting no change", "least_change_taken_as_resolved": "7%"}, "dielectric constant κ": {"bar": "missed, with an error in a change of 37% (45% among films), against a bar of 15% and 90% for predicting no change", "least_change_taken_as_resolved": "45%"}, "Tauc gap": {"bar": "missed, with an error in a change of 23%, against a bar of 9% and 39% for predicting no change", "least_change_taken_as_resolved": "26%"}, "mean bond length": {"bar": "missed, with an error in a change of 2.7% among films, against a bar of 2% and 22% for predicting no change", "least_change_taken_as_resolved": "4%"}, "mean coordination number": {"bar": "missed, with an error in a change of 13% (15% among films), against a bar of 10% and 69% for predicting no change", "least_change_taken_as_resolved": "17%"}}}, "atoms_in_the_cell": {"Al": 14, "La": 9, "O": 62, "Si": 10, "Y": 5}, "density_g_per_cm3": 4.165, "youngs_modulus_gpa": 94.591, "mean_coordination": 5.184, "mean_bond_length_angstrom": 2.102, "formation_energy_ev_per_atom": -3.39, "bulk_modulus_gpa": 82.644, "shear_modulus_gpa": 36.125, "failures": [], "structure_from_the_learned_potential": {"cubic_cell_side_angstrom": 11.027, "positions_angstrom": {"Al": [[4.48, 9.647, 3.651], [2.073, 2.723, 6.23], [1.008, 6.324, 0.139], [10.943, 2.201, 4.409], [7.321, 6.384, 8.915], [10.882, 9.022, 1.442], [11.007, 5.052, 5.254], [2.121, 10.88, 7.607], [2.948, 8.595, 6.16], [9.366, 10.86, 3.069], [4.309, 1.564, 3.227], [7.159, 10.499, 5.002], [5.307, 9.935, 7.646], [9.081, 1.725, 9.868]], "La": [[9.713, 4.231, 1.742], [2.341, 7.152, 2.897], [8.644, 9.556, 8.36], [2.286, 3.666, 2.433], [3.967, 5.119, 9.956], [7.637, 7.907, 2.546], [6.658, 0.083, 0.442], [7.782, 2.967, 6.635], [5.362, 6.644, 5.544]], "O": [[1.274, 8.003, 0.765], [4.003, 0.242, 7.701], [10.419, 0.895, 10.486], [10.557, 6.279, 10.139], [7.128, 5.0, 5.771], [0.337, 2.422, 1.37], [3.674, 5.591, 1.629], [8.459, 3.004, 10.908], [9.253, 9.744, 1.767], [3.251, 5.717, 4.892], [7.222, 1.288, 4.739], [4.439, 8.58, 7.038], [3.955, 8.269, 10.558], [10.222, 10.949, 7.42], [7.628, 6.935, 7.283], [2.85, 1.346, 2.268], [3.384, 9.472, 2.281], [3.798, 2.464, 9.095], [6.051, 2.031, 7.685], [4.417, 3.296, 3.422], [9.667, 7.343, 1.285], [1.433, 4.452, 6.32], [7.74, 5.302, 0.821], [3.733, 2.581, 6.509], [1.922, 9.766, 8.914], [4.398, 0.607, 10.908], [8.777, 9.958, 4.493], [6.756, 10.206, 6.675], [8.235, 7.503, 9.867], [3.853, 5.375, 7.414], [7.479, 4.669, 9.135], [5.834, 3.794, 0.063], [5.984, 9.479, 9.226], [5.781, 6.812, 9.612], [2.021, 6.182, 9.764], [8.584, 7.125, 4.828], [7.894, 0.482, 9.656], [3.219, 3.253, 0.329], [10.286, 8.194, 7.284], [6.354, 8.719, 0.617], [10.747, 0.698, 3.632], [8.35, 1.082, 2.355], [10.141, 2.182, 5.953], [0.778, 5.326, 1.529], [1.254, 1.528, 7.398], [5.879, 1.327, 2.433], [10.699, 3.874, 3.947], [1.642, 2.13, 4.67], [6.22, 9.551, 3.809], [2.022, 7.164, 6.762], [10.31, 8.87, 10.264], [0.493, 8.994, 3.22], [9.626, 5.159, 6.346], [6.004, 6.516, 3.372], [9.652, 2.38, 8.329], [0.465, 6.529, 4.531], [4.047, 0.186, 4.307], [0.816, 10.672, 1.236], [7.506, 3.46, 3.086], [3.669, 8.359, 4.579], [1.95, 1.122, 10.541], [1.879, 9.982, 6.088]], "Si": [[7.335, 4.193, 10.707], [9.606, 7.464, 10.693], [7.223, 1.89, 3.191], [0.584, 1.104, 0.471], [4.479, 1.871, 7.728], [3.42, 1.868, 10.6], [2.653, 5.657, 6.396], [8.329, 6.089, 6.041], [5.513, 8.288, 10.296], [10.574, 1.451, 7.349]], "Y": [[0.853, 7.865, 8.688], [1.819, 10.904, 3.503], [2.741, 9.893, 0.135], [5.624, 4.682, 2.239], [10.465, 8.388, 5.136]]}}, "structure_relaxed_by_dft": {"cubic_cell_side_angstrom": 11.008, "positions_angstrom": {"Al": [[4.476, 9.629, 3.65], [2.062, 2.724, 6.218], [1.027, 6.291, 0.144], [10.912, 2.204, 4.384], [7.306, 6.378, 8.891], [10.844, 9.019, 1.386], [10.982, 5.062, 5.247], [2.102, 10.867, 7.597], [2.936, 8.586, 6.16], [9.359, 10.827, 3.048], [4.303, 1.556, 3.223], [7.16, 10.474, 5.001], [5.304, 9.92, 7.641], [9.065, 1.731, 9.845]], "La": [[9.698, 4.259, 1.737], [2.333, 7.157, 2.885], [8.626, 9.527, 8.359], [2.276, 3.651, 2.431], [3.969, 5.104, 9.907], [7.623, 7.857, 2.556], [6.681, 0.044, 0.471], [7.763, 2.98, 6.602], [5.342, 6.634, 5.537]], "O": [[1.277, 7.983, 0.739], [3.99, 0.236, 7.685], [10.426, 0.909, 10.42], [10.54, 6.247, 10.144], [7.114, 5.016, 5.766], [0.328, 2.431, 1.36], [3.655, 5.593, 1.635], [8.458, 3.007, 10.893], [9.201, 9.717, 1.741], [3.225, 5.71, 4.862], [7.203, 1.278, 4.733], [4.433, 8.564, 7.031], [3.928, 8.254, 10.522], [10.178, 10.92, 7.37], [7.599, 6.956, 7.267], [2.852, 1.333, 2.25], [3.388, 9.456, 2.273], [3.813, 2.463, 9.075], [6.057, 2.002, 7.66], [4.407, 3.285, 3.436], [9.64, 7.285, 1.316], [1.422, 4.45, 6.309], [7.733, 5.31, 0.816], [3.723, 2.575, 6.491], [1.904, 9.754, 8.904], [4.423, 0.61, 10.897], [8.772, 9.943, 4.482], [6.761, 10.173, 6.673], [8.229, 7.482, 9.845], [3.853, 5.363, 7.385], [7.467, 4.664, 9.111], [5.83, 3.788, 0.064], [5.985, 9.447, 9.213], [5.772, 6.786, 9.608], [2.016, 6.132, 9.738], [8.585, 7.128, 4.816], [7.889, 0.474, 9.661], [3.237, 3.259, 0.334], [10.264, 8.155, 7.303], [6.329, 8.672, 0.632], [10.73, 0.699, 3.609], [8.344, 1.08, 2.345], [10.102, 2.176, 5.922], [0.785, 5.326, 1.552], [1.235, 1.529, 7.383], [5.873, 1.335, 2.426], [10.678, 3.883, 3.938], [1.631, 2.136, 4.655], [6.215, 9.521, 3.817], [2.019, 7.154, 6.76], [10.287, 8.851, 10.328], [0.472, 8.996, 3.188], [9.608, 5.161, 6.345], [5.992, 6.483, 3.372], [9.612, 2.376, 8.298], [0.465, 6.545, 4.538], [4.039, 0.186, 4.305], [0.804, 10.66, 1.216], [7.502, 3.463, 3.097], [3.647, 8.355, 4.576], [1.969, 1.13, 10.524], [1.851, 9.962, 6.078]], "Si": [[7.331, 4.191, 10.686], [9.578, 7.423, 10.703], [7.221, 1.888, 3.188], [0.588, 1.114, 0.453], [4.479, 1.861, 7.702], [3.442, 1.871, 10.586], [2.639, 5.647, 6.375], [8.321, 6.105, 6.038], [5.492, 8.267, 10.28], [10.536, 1.445, 7.317]], "Y": [[0.864, 7.842, 8.695], [1.81, 10.88, 3.489], [2.742, 9.885, 0.143], [5.596, 4.66, 2.234], [10.476, 8.417, 5.151]]}}, "run_times": ["melt and quench on the learned potential PET-MAD-S 1.6 (with VASP's single points, to correct its pressure), 6 runs (97 to 100 atoms): 6,063 to 8,532 s each on 4 vCPUs (AMD EPYC, Intel Xeon).", "r²SCAN+rVV10 relaxation in VASP, 6 runs (97 to 100 atoms): 261 to 774 s each on 16 vCPUs (AMD EPYC, Intel Xeon).", "r²SCAN response to a field in VASP, 4 runs (100 atoms): 1,030 to 3,388 s each on 16 vCPUs (AMD EPYC, Intel Xeon).", "r²SCAN+rVV10 force constants in VASP, 4 runs (100 atoms): 645 to 1,309 s each on 16 vCPUs (AMD EPYC).", "r²SCAN+rVV10 elastic constants in VASP, 6 runs (97 to 100 atoms): 895 to 1,634 s each on 16 vCPUs (AMD EPYC, Intel Xeon).", "HSE06 levels in VASP, 4 runs (100 atoms): 247 to 333 s each on 16 vCPUs (AMD EPYC).", "r²SCAN optical spectrum in VASP, 4 runs (100 atoms): 496 to 1,377 s each on 16 vCPUs (AMD EPYC, Intel Xeon)."]}